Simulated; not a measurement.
{"what": "Modifying a surface, as before an etch: added O, on bare Cu(110)", "coverage": "16 O atoms in the cell, which is 22.3 per nm², or 2 for each (1×1) cell of the unreconstructed face", "series": "The coverage changes, through 1, 2, 4, 6, 8, 12 and 16 in the cell.", "method": "Plane-wave PAW DFT in our DFT code, with a smooth cutoff centred on 570 eV, a Γ-centred 3×5 mesh, a dipole correction, and Gaussian smearing of 0.2 eV, extrapolated to zero. Slabs and gases were relaxed in r²SCAN+rVV10. RPBE and rev-vdW-DF2 are single points on the r²SCAN+rVV10 structures and lattice, and of those only rev-vdW-DF2 has dispersion. The cell keeps the untreated lattice, so a modified layer can be strained. Energies have no zero-point, thermal or spin–orbit terms, and none is a barrier. Each slab's energy had a search for lower electronic states, spin-polarised ones included. Each gas is the lowest of a few shapes, in each functional's own lowest spin, which needn't be the measured ground state.", "starting_surface": "Cu₆₄, over 71.7 Å². The slab was cut from the bulk crystal, with 8 atomic layers. The lowest 3 are held at the bulk's places.", "search": "Basin hopping with short anneals, on the learned potentials PET-MAD-XS and PET-MAD-S (1.6), which have no spin, tried 16,751 structures, with the added atoms on the surface, in its bonds and beneath it. From the lowest, 200 more were tried on another learned potential. The lowest structures at a lower coverage (repeated at other sites) were also tried here, first on a learned potential. The surface's own atoms could move, but none was added or lost. A structure didn't count if a molecule had come off, if two like added atoms had bonded, if one lay among the held atoms, or if it stood over 6 Å above the starting top. DFT calculated 19 of them and relaxed 6, with PET-MAD-S choosing the optimiser's steps. DFT ranked them without spin, apart from the few that had a search for lower states, and then tried 17 of the others again with spin. The lowest in this cell needn't be the real surface's form, nor one that it can reach.", "known_errors": "This kind's check against measurements passed for structures, and missed for energies and levels. In r²SCAN+rVV10, 25 bond lengths of adatoms on metals, Si and Ge were off by a mean 1.3% (0.03 Å), and the commonest site was right in all 30 layers, though for I on Ni(100) the lowest structure was a rebuilt one, and not the measured overlayer. It overbound H, O, Cl and I on metals by a mean 12% of the bond to the free atom (0.41 eV in 14 cases, against a mark of 8%), and by 28% in the four with a halogen. On those 14, rev-vdW-DF2 erred by 12% and RPBE by 5%. They take the lowest calculated coverage, which can be below the measured one. In r²SCAN+rVV10, eight changes of a work function, ionisation energy or electron affinity were off by a mean 38% (0.51 eV, against a mark of 25%), and 11 of 12 measured signs were right. The largest error was 87% (2.6 eV), for O on diamond, where the search found a rebuilt layer that the real surface needn't have. Against nine measured enthalpies of reactions among main-group gases, the bare electronic energies were off by a mean 2% (0.16 eV) in r²SCAN+rVV10, 8% in RPBE, 5% in rev-vdW-DF2 and 2% in HSE06. Against four of tungsten's fluorides, which also lack spin–orbit coupling, r²SCAN+rVV10 overbound by a mean 7% (0.9 eV). Removal energies haven't been checked against measurements, and aren't etch rates. They can jump by several eV between coverages, with how well the hole heals. Of about 1,600 whose remaining atoms another calculation also reached, a fifth were over 10% lower with the rest in its lowest known form. RPBE's removal energies can be far below the others'. In one test each on Si, TiN and HfO₂, relaxing the slabs in RPBE at its own volume raised them by 1, 5 and 19% (up to 0.65 eV), which closed under a fifth of that difference. A second search, twice as hard and from another seed, ended over 0.05 eV a cell above or below the first in 3 of 78 plain overlayers, and in 33 of 76 rebuilt layers. Those 33 differed by a median 3% of the mean reaction energy (0.04 eV), and four by over 10%. On the same structures and one k-point, VASP differed from our DFT code by a mean 0.7% in both 173 reaction energies (0.01 eV) and 100 removal energies (0.03 eV). Lower structures can still have been missed. A rebuilt layer's shift of levels depends on the structure that its search ended in, which all the methods share. In 76 such layers a second search moved it by a mean 22% (0.24 eV) in r²SCAN+rVV10, and by up to 2 eV, with a change of sign. It moved 78 plain overlayers' shifts by a mean 4%, and seven of those by 0.05 to 0.5 eV.", "doubts": ["Some of these results are doubtful; see the notes after them."], "lowest_structure_in_r²SCAN+rVV10": "Back bonds broken in the cell: 60. Added atoms that lie beneath a neighbour: 8. Atoms other than H, N, O, S and halogens that lie over 1.2 Å from the starting places that they best match: 10 Cu (up to 3.0 Å; 10 lifted by over 1.5 Å, and at most 3.0). With so many moved, another matching of the atoms could give far fewer broken and new bonds. New bonds among the surface's own atoms: 8 Cu–Cu.", "reaction_energies_eV (negative is downhill)": [{"reaction": "1/2 O₂(g) → O(surface)", "mean_from_the_starting_surface": {"r²SCAN+rVV10": -1.6, "RPBE": -0.95, "rev-vdW-DF2": -1.45}, "methods_on_its_sign": "they agree", "mean_from_12_to_16_in_the_cell": {"r²SCAN+rVV10": -1.49, "RPBE": -0.81, "rev-vdW-DF2": -1.31}}, {"reaction": "O(g) → O(surface)", "mean_from_the_starting_surface": {"r²SCAN+rVV10": -4.43, "RPBE": -3.85, "rev-vdW-DF2": -4.53}, "methods_on_its_sign": "they agree"}, {"reaction": "H₂O(g) → O(surface) + H₂(g)", "mean_from_the_starting_surface": {"r²SCAN+rVV10": 0.88, "RPBE": 1.41, "rev-vdW-DF2": 0.98}, "methods_on_its_sign": "they agree"}], "taking_off_an_atom": {"about": "The energy to take one atom of the surface into the gas, alone or with ligands from within 5 Å. PET-MAD-S ranked up to 12 unlike atoms that have enough within that reach, mostly with only their own and the nearest others, and DFT relaxed what the easiest of those left behind. That had no further search, so each value is an upper bound on its reaction's energy in this cell. A lone atom was taken from a modified site. Bonds and moves are net changes, since a like atom can drop into the hole. Only these products were tried.", "from_this_surface": [{"leaves_as": "Cu(g)", "its_unpaired_electrons_in_r²SCAN+rVV10": 1, "energy_eV": {"r²SCAN+rVV10": 4.75, "RPBE": 3.6, "rev-vdW-DF2": 4.24}, "methods_on_the_sign": "they agree", "bonds_cut": {"Cu–Cu": 4, "Cu–O": 2}, "net_bonds_gained_by_the_rest": {"Cu–O": 1}, "atoms_tried": 6, "largest_move_of_the_rest_Å": 1.19, "doubts": ["Some of these results are doubtful; see the notes after them."], "notes_on_the_results": {"doubts": ["It's magnetic in r²SCAN+rVV10 (4.2 μB over all atoms) but hardly or not at all in RPBE, so that may be r²SCAN's known excess of magnetism."]}}, {"leaves_as": "CuO(g)", "its_unpaired_electrons_in_r²SCAN+rVV10": 1, "energy_eV": {"r²SCAN+rVV10": 5.8, "RPBE": 3.8, "rev-vdW-DF2": 5.13}, "methods_on_the_sign": "they agree", "bonds_cut": {"Cu–Cu": 4, "Cu–O": 4}, "net_bonds_gained_by_the_rest": {"Cu–O": 3, "Cu–Cu": -1}, "its_ligands": "It had 1 of its 1 ligand already.", "atoms_tried": 6, "largest_move_of_the_rest_Å": 1.17, "doubts": ["Some of these results are doubtful; see the notes after them."], "notes_on_the_results": {"doubts": ["It's magnetic in r²SCAN+rVV10 (4.4 μB over all atoms) but hardly or not at all in rev-vdW-DF2, so that may be r²SCAN's known excess of magnetism."]}}], "from_the_starting_surface": [{"leaves_as": "Cu(g)", "its_unpaired_electrons_in_r²SCAN+rVV10": 1, "energy_eV": {"r²SCAN+rVV10": 4.51, "RPBE": 3.31, "rev-vdW-DF2": 3.91}, "methods_on_the_sign": "they agree", "bonds_cut": {"Cu–Cu": 7}, "atoms_tried": 3, "largest_move_of_the_rest_Å": 0.06}]}, "the_modified_layer": {"about": "All in r²SCAN+rVV10, as means over each group. For the surface's own atoms, two numbers are the values before and after the modification. Bonds are judged by distance. A back bond joins two of the starting surface's atoms, other than H and terminal groups, and counts as broken once it's 25% longer or another atom has gone into it. ICOHP (more negative for a stronger covalent bond, and not a bond energy) and the bond order ICOBI come from our DFT code's own, still provisional projection, and compare only between bonds of the same elements. Bader's charges are left out where their basins are in doubt. Löwdin's depend on the projection, and show only trends.", "added_atoms": [{"atoms": "8 O, bonded to 4 Cu, with at least one of those over 0.6 Å above it", "height_over_those_Å": 0.11, "Bader_charge_e": -1.1, "Löwdin_charge_e": -1.04, "O–Cu": {"length_Å": 1.944, "range_Å": [1.81, 2.14], "ICOHP_eV": -2.15, "ICOBI": 0.26}}, {"atoms": "6 O, bonded to 3 Cu", "height_over_those_Å": 0.53, "Bader_charge_e": -1.04, "Löwdin_charge_e": -0.97, "O–Cu": {"length_Å": 1.835, "range_Å": [1.79, 1.88], "ICOHP_eV": -3.0, "ICOBI": 0.38}}, {"atoms": "2 O, bonded to 4 Cu", "height_over_those_Å": 0.11, "Bader_charge_e": -1.11, "Löwdin_charge_e": -1.0, "O–Cu": {"length_Å": 1.899, "range_Å": [1.84, 1.97], "ICOHP_eV": -2.46, "ICOBI": 0.3}}], "lowest_and_highest_added_atom_over_the_starting_top_Å": [-2.36, 2.46], "mean_distance_to_the_nearest_like_added_atom_Å": {"O": 2.67}, "the_surface's_atoms": [{"atoms": "8 Cu, bonded to 1 O of the added atoms", "rise_Å": 0.01, "Bader_charge_e": [0.01, 0.28], "change_of_Löwdin_charge_e": 0.22, "back_bonds_an_atom": {"before": 12.0, "kept": 9.8, "broken": 2.2}, "kept_back_bonds": {"to": "Cu", "length_Å": [2.515, 2.576], "ICOHP_eV": [-0.84, -0.75], "ICOBI": [0.102, 0.103]}}, {"atoms": "8 Cu, bonded to 2 O of the added atoms", "rise_Å": 0.37, "Bader_charge_e": [0.0, 0.55], "change_of_Löwdin_charge_e": 0.42, "back_bonds_an_atom": {"before": 10.5, "kept": 6.8, "broken": 3.8, "new": {"Cu": 0.8}}, "kept_back_bonds": {"to": "Cu", "length_Å": [2.512, 2.709], "ICOHP_eV": [-0.85, -0.52], "ICOBI": [0.111, 0.072]}}, {"atoms": "6 lifted Cu, bonded to 2 O of the added atoms", "rise_Å": 1.85, "Bader_charge_e": [0.0, 0.72], "change_of_Löwdin_charge_e": 0.58, "size_of_the_Hirshfeld_moment_μB": [0, 0.12], "back_bonds_an_atom": {"before": 7.0, "kept": 2.7, "broken": 4.3, "new": {"Cu": 1.7}}, "kept_back_bonds": {"to": "Cu", "length_Å": [2.488, 2.641], "ICOHP_eV": [-0.98, -0.56], "ICOBI": [0.151, 0.087]}}, {"atoms": "2 lifted Cu, bonded to 3 O of the added atoms", "rise_Å": 1.67, "Bader_charge_e": [-0.01, 0.85], "change_of_Löwdin_charge_e": 0.69, "size_of_the_Hirshfeld_moment_μB": [0, 0.34], "back_bonds_an_atom": {"before": 11.0, "kept": 5.0, "broken": 6.0}, "kept_back_bonds": {"to": "Cu", "length_Å": [2.476, 2.69], "ICOHP_eV": [-0.91, -0.52], "ICOBI": [0.132, 0.08]}}, {"atoms": "2 Cu, bonded to 4 O of the added atoms", "rise_Å": 0.49, "Bader_charge_e": [-0.01, 1.02], "change_of_Löwdin_charge_e": 0.82, "size_of_the_Hirshfeld_moment_μB": [0, 0.43], "back_bonds_an_atom": {"before": 11.0, "kept": 4.0, "broken": 7.0}, "kept_back_bonds": {"to": "Cu", "length_Å": [2.516, 2.875], "ICOHP_eV": [-0.84, -0.22], "ICOBI": [0.109, 0.031]}}, {"atoms": "2 lifted Cu, bonded to 4 O of the added atoms", "rise_Å": 3.03, "Bader_charge_e": [-0.01, 1.19], "change_of_Löwdin_charge_e": 0.98, "size_of_the_Hirshfeld_moment_μB": [0, 0.2], "back_bonds_an_atom": {"before": 11.0, "kept": 3.0, "broken": 8.0}, "kept_back_bonds": {"to": "Cu", "length_Å": [2.498, 3.036], "ICOHP_eV": [-0.86, -0.13], "ICOBI": [0.116, 0.021]}}], "broken_back_bonds_in_the_cell": 60, "the_cell's_net_and_summed_absolute_moments_μB": {"after": [4.05, 4.1]}}, "levels_eV": {"work_function_before_and_after": {"r²SCAN+rVV10": [4.54, 5.38], "RPBE": [4.3, 5.07], "rev-vdW-DF2": [4.73, 5.56]}, "its_change": {"r²SCAN+rVV10": 0.84, "RPBE": 0.77, "rev-vdW-DF2": 0.83}}, "other_structures": {"others_that_r²SCAN+rVV10_relaxed_to_within_0.01_to_0.2_eV_a_cell": 2, "some_with_other_sites_or_bonds (which needn't be the next lowest)": [{"r²SCAN+rVV10_energy_above_this_one_eV_a_cell": 0.18, "added_atoms": "6 O bonded to 3 Cu; 6 O bonded to 4 Cu, with at least one of those over 0.6 Å above it; 2 O bonded to 4 Cu; 2 O bonded to 5 Cu, with at least one of those over 0.6 Å above it. Broken bonds of the surface's own: 57. New ones: 7."}]}, "structure": {"about": "Relaxed in r²SCAN+rVV10, in Cartesian Å, and without its 24 deepest atoms.", "cell": [[10.07, 0.0, 0.0], [0.0, 7.121, 0.0], [0.0, 0.0, 28.0]], "added": ["O 5.82 5.63 13.18", "O 0.78 2.07 13.18", "O 4.21 3.56 12.73", "O 9.25 7.12 12.73", "O 8.82 3.71 12.50", "O 3.78 0.15 12.50", "O 2.19 5.21 12.04", "O 7.22 1.65 12.04", "O 3.96 4.34 9.92", "O 9.00 0.78 9.92", "O 2.19 2.35 9.87", "O 7.22 5.91 9.87", "O 0.34 5.16 9.57", "O 5.38 1.60 9.57", "O 2.57 6.14 8.36", "O 7.60 2.58 8.36"], "others": ["Cu 2.22 1.07 12.70", "Cu 7.25 4.63 12.70", "Cu 4.04 5.42 12.62", "Cu 9.07 1.86 12.62", "Cu 1.40 3.65 12.61", "Cu 6.44 0.09 12.61", "Cu 0.74 6.27 12.42", "Cu 5.77 2.71 12.42", "Cu 8.34 6.49 11.26", "Cu 3.31 2.92 11.26", "Cu 9.56 4.31 10.95", "Cu 4.53 0.75 10.95", "Cu 2.26 5.34 10.07", "Cu 7.30 1.78 10.07", "Cu 0.44 1.78 9.99", "Cu 5.47 5.34 9.99", "Cu 7.57 4.31 8.97", "Cu 2.53 0.75 8.97", "Cu 10.00 6.93 8.44", "Cu 4.96 3.37 8.44", "Cu 10.06 3.70 8.32", "Cu 5.03 0.14 8.32", "Cu 7.53 6.97 8.23", "Cu 2.49 3.41 8.23", "Cu 8.88 1.74 7.12", "Cu 3.84 5.30 7.12", "Cu 6.25 5.30 7.04", "Cu 1.21 1.74 7.04", "Cu 6.31 1.80 7.02", "Cu 1.28 5.36 7.02", "Cu 8.79 5.33 6.95", "Cu 3.76 1.77 6.95", "Cu 5.03 3.57 5.81", "Cu 10.06 0.01 5.81", "Cu 5.04 7.11 5.80", "Cu 0.01 3.55 5.80", "Cu 7.55 0.01 5.79", "Cu 2.51 3.57 5.79", "Cu 7.56 3.57 5.75", "Cu 2.52 0.01 5.75"]}, "notes_on_the_results": {"doubts": ["It's magnetic in r²SCAN+rVV10 (4.1 μB over all atoms) but hardly or not at all in RPBE, so that may be r²SCAN's known excess of magnetism."]}, "run_times": ["r²SCAN+rVV10 relaxation of the starting surface in our DFT code, with other functionals' single points (64 atoms): 1,625 s on 16 vCPUs (AMD EPYC).", "r²SCAN+rVV10 relaxations of a gas in our DFT code, with other functionals' single points, 6 runs (1 to 3 atoms): 29 to 800 s each on 8 vCPUs (AMD EPYC).", "relaxations with the treatment undone, on the learned potential PET-MAD-S (1.6): 21 s on 32 vCPUs (Intel Xeon).", "r²SCAN+rVV10 relaxations of the surfaces that products leave behind, in our DFT code, with other functionals' single points, 2 runs (63 to 79 atoms): 877 to 6,106 s each on 32 vCPUs (AMD EPYC, Intel Xeon).", "basin hopping on the learned potentials PET-MAD-XS and PET-MAD-S (1.6), 2 runs (80 atoms): 2,086 to 2,204 s each on 16 vCPUs (AMD EPYC, Intel Xeon).", "random changes to structures, with no calculation: 6 s on 4 vCPUs (Intel Xeon).", "relaxations with a learned potential, and not DFT, 3 runs (80 atoms): 1 to 34 s each on one shared H100.", "r²SCAN+rVV10 relaxations of a coverage's candidates in our DFT code, with other functionals' single points, 2 runs (80 atoms): 11,906 to 19,798 s each on 32 vCPUs (Intel Xeon)."]}